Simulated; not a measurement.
{"formula": "Rb2Te", "space_group": "Pnma", "property": "phonon spectrum", "method": {"name": "harmonic phonons by finite displacements in r²SCAN+rVV10", "program": "The DFT code for the forces and phonopy 4.13 for the interpolation, with our own scripts for the force constants and sums", "known_error": "In our tests of r²SCAN on insulators without moments, the highest optical frequency at Γ, without any longitudinal shift, was typically 1.3% from the measured one (91 crystals) and the entropy at 298 K 1.2% (62), with nine in ten within about 6 and 4%, but one soft polar mode was 30% too low."}, "notes": ["The force constants are from frozen waves at 8 distinct wavevectors, on a superlattice that is at least 11 Å across.", "The LO–TO splitting is from Born charges and ε∞ found by perturbation theory with r²SCAN.", "The optical frequencies at Γ are without the shift of the longitudinal modes.", "The sums over the modes are given whether or not the crystal survives to each temperature, and leave out anharmonicity and thermal expansion.", "An instability between the calculated wavevectors could be missed, as could a weak one to a uniform strain.", "The Debye temperature is that of a Debye spectrum with the same mean frequency, and can lie far from the usual one, which rests on the sound waves.", "The dispersion's lines are in the reciprocal axes of the conventional cell, and run from Γ up to the wave that doubles the primitive cell. A point with * is interpolated, which is least sure for the lowest branches, and can make a real mode imaginary. At ζ = 0 the longitudinal modes have their shift for that direction.", "Wavevectors q are in the reciprocal axes of the conventional cell.", "The values leave out spin–orbit coupling.", "The remaining notes are on the crystal's structure and ground state.", "The gap in r²SCAN+rVV10 is typically 20 to 30% too narrow, by our tests.", "With spin–orbit coupling a gap in r²SCAN+rVV10 is usually too narrow, so it needn't be nearer the real one than the gap without."], "values": {"has_imaginary_modes": false, "highest_frequency_cm-1": 126, "optical_frequencies_at_gamma_cm-1": [25, 35, 38, 39, 42, 43, 49, 51, 52, 56, 57, 58, 60, 62, 63, 64, 65, 67, 72, 75, 79, 81, 82, 82, 88, 93, 93, 96, 99, 100, 101, 106, 108], "highest_longitudinal_frequency_at_gamma_cm-1": 126, "frequencies_at_zone_boundary_cm-1": {"q = (0, 0, 1/2)": [16, 16, 21, 21, 38, 38, 41, 41, 50, 50, 55, 55, 56, 56, 57, 57, 60, 60, 64, 64, 70, 70, 78, 78, 79, 79, 82, 82, 93, 93, 97, 97, 102, 102, 119, 119], "q = (1/2, 1/2, 0)": [21, 21, 21, 21, 42, 42, 42, 42, 52, 52, 52, 52, 58, 58, 58, 58, 66, 66, 66, 66, 74, 74, 74, 74, 81, 81, 81, 81, 97, 97, 97, 97, 105, 105, 105, 105], "q = (1/2, 0, 0)": [22, 22, 24, 24, 28, 28, 36, 36, 40, 40, 50, 50, 53, 53, 57, 57, 61, 61, 62, 62, 72, 72, 82, 82, 86, 86, 94, 94, 95, 95, 96, 96, 102, 102, 109, 109], "q = (1/2, 0, 1/2)": [22, 22, 26, 26, 34, 34, 35, 35, 46, 46, 53, 53, 55, 55, 57, 57, 61, 61, 62, 62, 66, 66, 72, 72, 86, 86, 90, 90, 94, 94, 96, 96, 110, 110, 111, 111], "q = (1/2, 1/2, 1/2)": [26, 26, 26, 26, 39, 39, 39, 39, 49, 49, 49, 49, 58, 58, 58, 58, 66, 66, 66, 66, 78, 78, 78, 78, 80, 80, 80, 80, 95, 95, 95, 95, 105, 105, 105, 105], "q = (0, 1/2, 1/2)": [31, 31, 41, 41, 44, 44, 45, 45, 46, 46, 51, 51, 55, 55, 56, 56, 60, 60, 65, 65, 68, 68, 78, 78, 82, 82, 88, 88, 90, 90, 100, 100, 104, 104, 106, 106], "q = (0, 1/2, 0)": [35, 35, 37, 37, 42, 42, 43, 43, 49, 49, 51, 51, 55, 55, 57, 57, 63, 63, 66, 66, 68, 68, 79, 79, 80, 80, 81, 81, 93, 93, 100, 100, 105, 105, 105, 105]}, "dispersion_cm-1": {"(ζ, 0, 0)": {"ζ = 0": [0, 0, 0, 25, 35, 38, 39, 42, 44, 49, 51, 52, 56, 57, 58, 60, 62, 63, 64, 65, 67, 75, 79, 81, 82, 82, 85, 93, 93, 94, 96, 99, 101, 106, 108, 111], "ζ = 1/4*": [13, 13, 17, 27, 32, 32, 36, 40, 40, 48, 52, 52, 53, 54, 56, 58, 60, 62, 63, 68, 69, 72, 79, 81, 83, 87, 93, 93, 94, 94, 96, 98, 99, 106, 108, 110], "ζ = 1/2": [22, 22, 24, 24, 28, 28, 36, 36, 40, 40, 50, 50, 53, 53, 57, 57, 61, 61, 62, 62, 72, 72, 82, 82, 86, 86, 94, 94, 95, 95, 96, 96, 102, 102, 109, 109]}, "(0, ζ, 0)": {"ζ = 0": [0, 0, 0, 25, 35, 38, 39, 42, 43, 49, 51, 52, 56, 57, 58, 60, 62, 64, 65, 67, 71, 72, 75, 79, 81, 82, 82, 88, 93, 96, 99, 100, 101, 106, 108, 116], "ζ = 1/4*": [19, 21, 31, 34, 40, 41, 42, 46, 49, 50, 51, 51, 53, 56, 56, 57, 62, 63, 65, 66, 66, 73, 77, 80, 80, 81, 82, 85, 92, 94, 97, 101, 102, 106, 107, 112], "ζ = 1/2": [35, 35, 37, 37, 42, 42, 43, 43, 49, 49, 51, 51, 55, 55, 57, 57, 63, 63, 66, 66, 68, 68, 79, 79, 80, 80, 81, 81, 93, 93, 100, 100, 105, 105, 105, 105]}, "(0, 0, ζ)": {"ζ = 0": [0, 0, 0, 25, 35, 39, 39, 42, 43, 49, 51, 52, 56, 57, 58, 62, 63, 64, 65, 66, 67, 72, 79, 80, 81, 82, 83, 88, 93, 93, 96, 99, 100, 101, 106, 126], "ζ = 1/4*": [9, 11, 20, 23, 31, 40, 42, 43, 44, 51, 52, 53, 57, 57, 57, 58, 62, 64, 65, 65, 68, 72, 76, 79, 80, 80, 81, 89, 93, 93, 95, 97, 98, 105, 111, 124], "ζ = 1/2": [16, 16, 21, 21, 38, 38, 41, 41, 50, 50, 55, 55, 56, 56, 57, 57, 60, 60, 64, 64, 70, 70, 78, 78, 79, 79, 82, 82, 93, 93, 97, 97, 102, 102, 119, 119]}}, "density_of_states": {"bin_width_cm-1": 10, "percent_of_modes": [0, 2, 6, 8, 11, 16, 15, 8, 10, 10, 11, 2, 0]}, "mean_frequency_cm-1": 66, "mean_frequency_by_element_cm-1": {"Rb": 66, "Te": 67}, "debye_temperature_of_the_mean_frequency_K": 127, "widest_gap_cm-1": 0, "zero_point_energy_meV_per_atom": 12.3, "vibrational_free_energy_meV_per_atom": {"50 K": 9, "100 K": -3, "200 K": -43, "298 K": -95, "600 K": -300, "1000 K": -632}, "vibrational_entropy_J_per_K_mol_atoms": {"50 K": 14.9, "100 K": 29.5, "200 K": 46.0, "298 K": 55.8, "600 K": 73.2, "1000 K": 85.9}, "isochoric_heat_capacity_J_per_K_mol_atoms": {"50 K": 18.4, "100 K": 22.9, "200 K": 24.4, "298 K": 24.7, "600 K": 24.9, "1000 K": 24.9}, "isochoric_specific_heat_at_298_K_J_per_g_K": 0.248, "mean_on_site_force_constant_N_per_m": {"Rb": 25, "Te": 39}, "rms_displacement_along_one_axis_at_298_K_Å": {"Rb": 0.197, "Te": 0.178}, "rms_displacement_along_one_axis_at_0_K_Å": {"Rb": 0.06, "Te": 0.051}, "rms_displacement_by_axis_at_298_K_Å": {"Rb": {"a": 0.209, "b": 0.195, "c": 0.186}, "Te": {"a": 0.193, "b": 0.172, "c": 0.167}}}, "structure": {"cell": {"a": 8.861, "b": 5.542, "c": 10.986}, "sites": [["Rb", "4c", 0.0311, 0.25, 0.1794], ["Rb", "4c", 0.1536, 0.25, 0.5713], ["Te", "4c", 0.2467, 0.25, 0.8849]], "relaxed_in": "r²SCAN+rVV10", "starting_structure": "a calculated one from the Open Quantum Materials Database"}, "ground_state": {"method": "r²SCAN+rVV10", "program": "dft", "energy_above_hull_meV_per_atom": 0, "magnetic_order": "none"}, "notes_on_the_results": {"notes": ["The zone's boundary is listed only where a wave doubles the cell. The softest mode there has 55% of its kinetic energy on Rb and 45% on Te, and moves the atoms mostly along b.", "The spectrum has no gap wider than 6 cm⁻¹."]}, "run_times": {"this_property": ["r²SCAN+rVV10 single point (12 atoms, 64 k-points): 66 s on 4 vCPUs (Intel Xeon).", "r²SCAN+rVV10 single point, 50 runs: from 11 s (12 atoms, 64 k-points) to 75 s (24 atoms, 32 k-points) on 16 vCPUs, summing to 22 min.", "r²SCAN DFPT permittivity and Born charges with their ground state (12 atoms, 45 k-points, further k-points of its own for the field's response): 27 s on 16 vCPUs (AMD EPYC).", "phonopy, phonon spectrum and thermal properties from given force constants (12 atoms): 2 s on 4 vCPUs (AMD EPYC).", "phonopy, phonon density of states from given force constants (12 atoms): 1 s on 4 vCPUs (AMD EPYC).", "phonopy, phonon dispersion from given force constants (12 atoms): 2 s on 4 vCPUs (AMD EPYC).", "Together these used 6.1 vCPU-hours."]}}